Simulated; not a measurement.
{"formula": "GaN", "space_group": "P6_3mc", "property": "point defect", "of": {"defect": "Ru on Ga's site"}, "method": {"name": "HSE06 supercell at one k-point, with the atoms relaxed from where r²SCAN left them after a search in PBEsol, and corrected for its size, with r²SCAN's changes of energy in a larger supercell of 140 atoms", "program": "VASP 6.6.1, with our DFT code for the band gap and the permittivities, and pydefect 0.10.1 for the correction", "known_error": "Twelve levels of V to Ni in five semiconductors, none an oxide or halide, lay 0.2 eV too near the valence band on average and up to 0.75; those tests had no larger supercell, no relaxation in the hybrid and no 4d or 5d guest. This method failed a later check on impurities of many sorts, though it would have passed without the cases in Ge. It missed 11 of 52 measured levels, and we allowed at most a fifth. With each missed one put at a band edge, it was off by 17% of the gap on average, and a guess of mid-gap by 24%. That leaves out 54 more, which it hadn't settled or hadn't been run for. Of the 33 in hosts other than Ge it missed 2, and was off by 9%, against that guess's 24%."}, "notes": ["Charges from +3 to −3 were calculated, in a supercell of 72 atoms whose images lie 9.5 Å apart. There, at one mean-value k-point, away from Γ, VASP relaxed 28 defect structures with PBEsol, and then, with r²SCAN, the best at each charge that the defect held. A relaxation stops, often at its first step in the second functional, once it is predicted to gain under 4 meV more in the first or 8 meV in the second, and that gain is counted. One that runs out of steps may have up to 50 meV left. The size correction (after Kumagai and Oba) uses a static permittivity of 9.6 to 10.6 by axis.", "VASP then relaxed the perfect cell and eight of the defect's structures in HSE06, on the same lattice. The perfect cell's atoms hardly moved. The valence-band top is the perfect cell's highest level, moved by r²SCAN's step from its k-point to the true top, and the gap of 3.2 eV is HSE06's by our DFT code.", "Where Ru has a partly filled d or f shell, its levels are less sure, since its starting structures and spins come from semilocal functionals, and a hybrid too can misplace such a shell.", "Each charge's spin was chosen at a k-point that splits degenerate levels, and in PBEsol unless another came close there, so a higher one may be the true one. Only the nearest neighbours are listed, so longer bonds may be left out.", "The remaining notes are on the crystal's structure and ground state.", "The gap in r²SCAN is typically 20 to 30% too narrow, by our tests."], "caution": "Some of these results are doubtful; see the notes after them.", "values": {"host_band_gap_eV": 3.2, "stable_charges": [2, 1, 0], "further_charges_may_be_stable": true, "transition_levels": [{"charges": "+2/+1", "above_valence_band_eV": 0.47, "below_conduction_band_eV": 2.73}, {"charges": "+1/0", "above_valence_band_eV": 2.48, "below_conduction_band_eV": 0.72}], "capture_of_a_carrier": {"charge_before": 0, "captures": "hole", "zero_phonon_line_eV": 2.48, "relaxation_energy_eV": 0.61, "mean_phonon_energy_meV": 74, "huang_rhys_factor": 8.3, "classical_barrier_to_nonradiative_capture_eV": 1.42, "emission_peak_if_radiative_eV": 1.87, "emission_width_at_300_K_eV": 0.53}}, "structure": {"cell": {"a": 3.183, "c": 5.183}, "sites": [["Ga", "2b", "1/3", "2/3", 0], ["N", "2b", "1/3", "2/3", 0.3768]], "relaxed_in": "r²SCAN", "starting_structure": "a calculated one from the Materials Project"}, "ground_state": {"method": "r²SCAN", "program": "our DFT code", "energy_above_hull_meV_per_atom": 0, "magnetic_order": "none"}, "notes_on_the_results": {"notes": ["With r²SCAN, VASP also relaxed the states that are stable or nearly so in a larger supercell, of 140 atoms whose images lie 12.2 Å apart, and corrected them likewise. That changed their energies by −0.03 eV at +3, +0.12 eV at +2, +0.12 eV at +1 and +0.19 eV at 0. HSE06 wasn't run in that cell, and its energies at those charges are given the same changes. A still larger cell might move a level by up to as much again, either way.", "As the Fermi level rises through the gap, the defect's charge goes from +2 to +1, then 0. (+2/+1) lies 0.47 eV above the valence-band top and 2.73 eV below the conduction-band bottom. (+1/0) lies 2.48 eV above the valence-band top and 0.72 eV below the conduction-band bottom. No negative state was found to be stable in the gap (but no starting structure put a second electron into the first one's distortion).", "Counting from the valence-band top, the study from r²SCAN's energies, in the same gap, has (+3/+2) at 0.14 eV; (+2/+1) at 0.70 eV; (+1/0) at 2.34 eV. That study's energy at a charge of 0 isn't plain r²SCAN's, whose self-interaction tends to spread a carrier. The trapped electron's energy is taken from its orbital, as calculated in the same structure without that carrier.", "At a charge of 0, with one unpaired electron and 80% of the atoms' spin on one Ru, it has 4 N at 2.00 to 2.04 Å, where Ga had 4 N at 1.95 Å. At a charge of +1, it has 4 N at 1.93 to 1.99 Å, where Ga had 4 N at 1.95 Å. At a charge of +2, with one unpaired electron and 68% of the atoms' spin on one Ru, it has 4 N at 1.88 to 1.92 Å, where Ga had 4 N at 1.95 Å.", "The defect's own relaxation in HSE06 gained 0.05 eV at +3, 0.03 eV at +2, 0.02 eV at +1, 0.01 eV at 0, 0.04 eV at −1, 0.10 eV at −2 and 0.04 eV at −3. With self-interaction taken out, the study in r²SCAN traps an electron 0.85 eV from the conduction-band bottom, at a charge of 0. Methods can differ by half an eV or more on such a carrier, even on one structure.", "At a charge of 0 the defect can capture a hole from the valence-band top, which frees 2.48 eV. The atoms then move, by 1.5 amu^½ Å in mass-weighted distance, and give 0.61 eV to phonons, so the emission peaks at 1.87 eV. Of that relaxation, 0.17 eV is the correction for the cell's size, mostly for the ions' polarisation beyond it. The motion and its forces are only those within the cell. By the forces that set off that motion, the phonons' mean energy is 74 meV, and so the Huang–Rhys factor is 8.3. That makes the band 0.50 eV wide at half its height in the cold, and 0.53 eV at 300 K. The two states' parabolas cross 1.4 eV up, which is the classical barrier to capture without light. Any error in HSE06's gap passes into these energies. Stiff modes rule the phonons' mean energy, so the Huang–Rhys factor is a lower bound. This isn't the light of a transition within Ru's own d or f shells, which wasn't calculated. In our one test, HSE06 put the emission of C in GaN 0.6 eV too low.", "HSE06 often makes so wide a gap too narrow, by a few tenths of an eV or, in the widest, by over 2 eV, so levels may lie further from one edge or both than is given, and one just inside the true gap may be missed.", "The functionals r²SCAN and HSE06 agree that this defect can turn positive (a donor level), but not on its charges: in r²SCAN it is stable at a charge of +3, +2, +1 and 0; in HSE06 at +2, +1 and 0. A level counts here however deep it is, and needn't dope the crystal. Further charges may be stable in each. Of the levels that can be compared, (+2/+1) differs most: r²SCAN and HSE06 put it 22% and 15% of the way up their gaps, and differ by 7% of the gap. These results aren't independent: the hybrid starts from r²SCAN's structures and spins and tries no other charge, and r²SCAN takes HSE06's band edges. The defect wasn't calculated in DD-RSH-CAM.", "Across a series of dopants on Ga's site in this crystal, r²SCAN, HSE06 and DD-RSH-CAM mostly agree on the trend of the levels that all three give as values. Among 13 dopants, 24 pairs of those levels have the same charges and lie at least 5% of the gap apart in some functional, and all three put 23 of these pairs in the same order. That leaves out any level that one of them doesn't settle, on which they may agree less. On whether a dopant can turn positive, negative, both or neither anywhere in the gap, they agree for 11 of the 13 whose stable charges all three give."]}, "run_times": {"this_property": ["Our DFT code, r²SCAN single point (4 atoms, 245 k-points): 5 s on 4 vCPUs (AMD EPYC).", "Our DFT code, HSE06 single point (4 atoms, 245 k-points): 9 s on 16 vCPUs (AMD EPYC).", "Our DFT code, r²SCAN single point with band energies (4 atoms, 486 k-points, bands at 4 k-points): 3 s on 4 vCPUs (AMD EPYC).", "Our DFT code, r²SCAN DFPT Γ-point phonons, permittivity and Born charges with their ground state (4 atoms, 486 k-points, further k-points of its own for the field's response): 17 s on 4 vCPUs (AMD EPYC).", "pydefect, finite-size charge corrections, 49 runs: 2 to 4 s each on 4 vCPUs (AMD EPYC), summing to 2.0 min.", "Its runs, timed or not, include those on the perfect crystal, and the semilocal search for the defect's structures."]}}